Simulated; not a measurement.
{"formula": "CsCa(NO2)3", "space_group": "R3", "property": "effective masses", "method": {"name": "r²SCAN without spin–orbit coupling or phonons, as the bare bands' conductivity masses, averaged over each edge's carriers at 300 K", "program": "The DFT code and BoltzTraP2 26.3.1"}, "notes": ["A carrier's mass is the harmonic mean over directions.", "The distance to the next band is the least at one k-point, among the states within 0.1 eV of the edge.", "Coordinates of k are in the reciprocal axes of the conventional cell.", "The remaining notes are on the crystal's structure and ground state.", "The gap in r²SCAN is typically 20 to 30% too narrow, by our tests."], "caution": "Some of these results are doubtful; see the notes after them.", "values": {"electron_mass_mₑ": 6.5, "electron_masses_by_direction_mₑ": {"in the ab plane": 6.2, "along c": 7.4}, "electron_density_of_states_mass_mₑ": 10, "effective_density_of_conduction_states_at_300_K_per_cm3": 8.3e+20, "conduction_bottom_at": "zone-boundary point k = (0.5, 0, 0.5)", "distance_to_the_next_conduction_band_eV": 0.02, "hole_mass_mₑ": 8.0, "hole_masses_by_direction_mₑ": {"in the ab plane": 13, "along c": 4.5}, "hole_density_of_states_mass_mₑ": 12, "effective_density_of_valence_states_at_300_K_per_cm3": 1.1e+21, "valence_top_at": "near k = (0, 0, 0.9)", "distance_to_the_next_valence_band_eV": 0.07}, "structure": {"cell": {"a": 7.803, "c": 9.616}, "sites": [["Cs", "3a", 0, 0, 0], ["Ca", "3a", 0, 0, 0.4661], ["N", "9b", 0.1744, 0.7939, 0.3122], ["O", "9b", 0.0088, 0.7756, 0.2835], ["O", "9b", 0.104, 0.3608, 0.4178]], "relaxed_in": "r²SCAN", "starting_structure": "a calculated one from the Materials Project"}, "ground_state": {"method": "r²SCAN", "program": "dft", "energy_above_hull_meV_per_atom": 108, "magnetic_order": "none"}, "notes_on_the_results": {"on_the_method": {"known_error": "We have no test on bands as narrow as its electrons' and holes', whose masses depend strongly on the functional, and whose real carriers often hop as small polarons."}}, "run_times": {"this_property": ["r²SCAN single point with band energies, 2 runs (11 atoms, 54 k-points): 7 s (bands at 3 k-points) and 19 s (bands at 59 k-points) on 4 vCPUs (AMD EPYC).", "r²SCAN single point with band energies, 3 runs (11 atoms, 54 k-points): from 11 s to 24 s (both of those: bands at 320 k-points) on 16 vCPUs (AMD EPYC), summing to 53 s.", "BoltzTraP2, band interpolation and Boltzmann transport (11 atoms, 6 bands, 315 irreducible k-points): 7 s on 4 vCPUs (AMD EPYC).", "Together these used 16 vCPU-minutes."]}}